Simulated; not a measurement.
{"formula": "C32H26N2", "space_group": "P-1", "property": "refractive index and optical absorption", "method": {"name": "r²SCAN+rVV10 by independent particles, moved to HSE06's gap, without excitons, local fields, phonons or spin–orbit coupling", "program": "dft", "known_error": "In our tests on three crystals of molecules or rare-gas atoms the refractive index was 6 to 9% too high, partly because their relaxed cells are denser than the measured ones."}, "notes": ["Local fields, which are strong in a molecule or a molecular ion, would lower the index most along its bonds, and can halve the birefringence.", "The onsets rest on HSE06's gap, which is too narrow in such crystals, and leave out excitons, which lower a real edge and so take back much of that error, or reverse it. In our two tests, that gap lay 0.3 and 0.4 eV above the measured edge of absorption.", "Coordinates of k are in the reciprocal axes of the conventional cell.", "The remaining notes are on the crystal's structure and ground state.", "In a crystal of molecules, the gap in r²SCAN+rVV10 was typically 35 to 45% narrower than by G₀W₀ in our tests."], "values": {"refractive_index_at_long_wavelengths": 1.87, "electronic_permittivity": 3.51, "refractive_index_at_589_nm": 1.97, "refractive_index_at_589_nm_by_polarisation": {"at 51° from a": 1.75, "at 55° from a": 1.95, "at 35° from c": 2.2}, "birefringence_at_long_wavelengths": 0.304, "birefringence_at_589_nm": 0.441, "abbe_number": 9.5, "onset_of_direct_absorption_at_1_per_μm_eV": 3.2, "onset_above_band_gap_eV": 0.02, "onset_of_direct_absorption_at_10_per_μm_eV": 3.35, "direct_absorption_at_589_nm_per_μm": 0, "efficiency_of_an_ideal_solar_cell_0.5_μm_thick_by_direct_absorption_percent": 2.2}, "structure": {"cell": {"a": 8.274, "b": 9.036, "c": 8.945, "alpha": 78.37, "beta": 65.99, "gamma": 66.69}, "sites": [["C", "2i", 0.0185, 0.3931, 0.3497], ["C", "2i", 0.0429, 0.9577, 0.8437], ["C", "2i", 0.0718, 0.2322, 0.406], ["C", "2i", 0.1094, 0.9041, 0.0914], ["C", "2i", 0.1324, 0.4418, 0.2007], ["C", "2i", 0.1527, 0.8615, 0.9348], ["C", "2i", 0.2376, 0.1196, 0.3115], ["C", "2i", 0.2994, 0.3291, 0.1053], ["C", "2i", 0.3245, 0.2427, 0.7948], ["C", "2i", 0.3412, 0.1952, 0.6492], ["C", "2i", 0.3504, 0.1677, 0.1611], ["C", "2i", 0.406, 0.702, 0.5002], ["C", "2i", 0.4207, 0.3796, 0.9449], ["C", "2i", 0.4216, 0.6546, 0.3557], ["C", "2i", 0.4421, 0.3202, 0.7941], ["C", "2i", 0.4747, 0.2235, 0.5013], ["H", "2i", -0.0168, 0.1947, 0.523], ["H", "2i", 0.0755, 0.9246, 0.722], ["H", "2i", 0.1112, 0.5181, 0.5781], ["H", "2i", 0.0917, 0.5673, 0.1573], ["H", "2i", 0.195, 0.8294, 0.1626], ["H", "2i", 0.2182, 0.2214, 0.909], ["H", "2i", 0.2719, 0.7538, 0.8845], ["H", "2i", 0.2486, 0.1367, 0.6514], ["H", "2i", 0.2802, -0.0059, 0.3543], ["H", "2i", 0.3025, 0.6782, 0.615], ["H", "2i", 0.3325, 0.5934, 0.3555], ["H", "2i", 0.4809, 0.0802, 0.0883], ["H", "2i", 0.4851, 0.188, 0.388], ["N", "2i", 0.49, 0.524, 0.0725]], "relaxed_in": "r²SCAN+rVV10", "starting_structure": "a measured one from the Crystallography Open Database"}, "ground_state": {"method": "r²SCAN+rVV10", "program": "dft", "energy_above_hull_meV_per_atom": 190, "magnetic_order": "none"}, "notes_on_the_results": {"notes": ["Every transition is moved up by 0.77 eV, which makes the least direct gap 3.20 eV, as in HSE06. That is also its band gap, to within 0.02 eV.", "The transition across r²SCAN+rVV10's least direct gap, at the zone-boundary point k = (0, 0.5, 0), is weak: its Kane energy 2|p|²/m is 0.42 eV, as a mean over polarisations. The first transition at that point whose mean Kane energy is 1 eV or more lies 0.15 eV higher.", "Some polarisation reaches 1 per μm at 3.20 eV, and at 4.12 eV all of them do, a spread of 0.92 eV. The first polarisation lies at 38° from c and the last at 48° from a, 70° apart. In between, the strongest absorption falls back to 0.00 per μm, at 3.76 eV.", "Up to 10 eV, the mean ε₂, smoothed by 0.1 eV, has peaks of 6.0 at 3.5 eV, 1.2 at 4.4 eV, 7.2 at 6.1 eV and 0.90 at 7.8 eV.", "Sunlight (AM1.5G) offers 1.1 mA/cm² above the band gap of 3.18 eV, of which a film 500 nm thick on a mirror, with no reflection at its front, absorbs 0.8. With only the radiative loss of a perfect absorber with that gap, a film's efficiency would be 2.2%.", "The remaining notes are on the crystal's structure and ground state.", "Its volume ends 7% smaller than in the measured structure from which it began. The calculation leaves out thermal and zero-point expansion."]}, "run_times": {"this_property": ["HSE06 single point with band energies (60 atoms, 3×3×3 k-mesh, bands at 7 k-points): 36 s on 32 vCPUs (AMD EPYC).", "r²SCAN+rVV10 single point with independent-particle optics (60 atoms, 36 k-points, 222 bands, k·p interpolation between the k-points): 46 s on 16 vCPUs (AMD EPYC).", "r²SCAN+rVV10 single point with independent-particle optics (60 atoms, 36 k-points, 1 k-point for the optics, 77 empty bands): 29 s on 16 vCPUs (AMD EPYC).", "Together these used 39 vCPU-minutes."]}}